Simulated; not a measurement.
{"formula": "CaIrZnGa", "space_group": "Cmc2_1", "property": "orbital make-up of the electronic states", "method": {"name": "r²SCAN, with Löwdin's projections of the states", "program": "our DFT code", "known_error": "In our tests on 61 crystals, our DFT code and VASP agreed within 0.05 eV on a centre and 1 point on a share nine times in ten, but another choice of orbitals often changes a share by 10 to 60% of itself, and typically moves a centre by 0.1 eV, or by 0.3 for an early metal's d and 0.7 for a metal's p."}, "notes": ["Our DFT code projects the states on free atoms' orbitals, made orthogonal by Löwdin's method, and our own script averages over energy, so counts and shares are approximate.", "A shell's centre is the mean energy of the middle 80% of its filled states, over all its element's atoms, and its marks are the means around their 10% and 90% points. Its count includes its share of the bonds, so a formally empty shell has one too.", "In our tests against measurement (in arXiv:1505.05245 and arXiv:2007.11150), r²SCAN put the d states of Zn and Cd 1.6 to 3.2 eV too high.", "Energies are from the Fermi level, and states are counted down to −12 eV, or −17 for Zn 3d, Ga 4s and Ga 4p. A shell may have gaps between its marks, so its centre is a mean and needn't be a level. Weight in a distant band can pull a mark far out, and the centre too.", "Densities of states are of both spins, and are converged to about 5%, except beside narrow peaks and in dips. Those at the Fermi level are averaged over about 0.1 eV, so beside a steep edge they take in its tail.", "The rest of the states lies in shells that aren't named, such as most elements' outer s, or in no orbital, as between the atoms. Most metals' empty p shells aren't projected on, so their neighbours' counts and shares take in part of that weight.", "The empty d shell of Ca is projected on for the shares, and not for the counts.", "The d shell of Ca is wide enough to take in part of the neighbours' states, so its weight at the Fermi level can be too high.", "These states are calculated without spin–orbit coupling, which would split Ir 5d."], "structure": {"cell": {"a": 4.079, "b": 10.475, "c": 7.154}, "sites": [["Ca", "4a", 0, 0.0627, 0], ["Ir", "4a", 0, 0.216, 0.4932], ["Zn", "4a", 0, 0.3485, 0.1912], ["Ga", "4a", 0, 0.3394, 0.8024]], "relaxed_in": "r²SCAN", "starting_structure": "a calculated one from the Open Quantum Materials Database"}, "values": {"filled_shells": {"Ir 5d": {"electrons_per_atom": 8.5, "centre_eV": -2.52, "lower_mark_eV": -4.5, "upper_mark_eV": -1.2}, "Zn 3d": {"electrons_per_atom": 10.0, "centre_eV": -7.27, "lower_mark_eV": -7.5, "upper_mark_eV": -6.9}, "Ga 4s": {"electrons_per_atom": 1.5, "centre_eV": -6.67, "lower_mark_eV": -8.7, "upper_mark_eV": -2.3}, "Ga 4p": {"electrons_per_atom": 2.7, "centre_eV": -3.05, "lower_mark_eV": -6.1, "upper_mark_eV": -0.5}}, "states_at_the_fermi_level_per_eV_per_atom": 0.51, "mean_states_per_eV_per_atom_in_ranges_from_the_fermi_level": {"−1.5 to 0 eV": 0.46, "−0.3 to 0 eV": 0.45, "0 to 0.3 eV": 0.48, "0 to 1.5 eV": 0.45}, "shares_at_the_fermi_level_percent": {"Ga 4p": 33, "Ir 5d": 25, "Ca 3d": 18, "Ga 4s": 3, "Zn 3d": 1, "the rest": 21}, "states_at_the_fermi_level_per_eV_per_atom_of_its_element": {"Ca 3d": 0.36, "Ir 5d": 0.52, "Zn 3d": 0.014, "Ga 4s": 0.056, "Ga 4p": 0.68}}, "ground_state": {"method": "r²SCAN", "program": "our DFT code", "energy_above_hull_meV_per_atom": 44, "magnetic_order": "none"}, "notes_on_the_results": {"notes": ["Within 1.5 eV of the Fermi level the density of states, per eV and atom and averaged over about 0.1 eV, is highest (0.61) at −1.45 eV. Within 1.5 eV of the Fermi level it is lowest (0.35) at the upper end of that range."]}, "run_times": {"this_property": ["Our DFT code, r²SCAN single point with density of states, 2 runs (8 atoms, 405 k-points, 2,601-point k-mesh for the density of states): 39 to 48 s each on 16 vCPUs (AMD EPYC).", "Of these, the runs added for the analysis of the shells (methods run: r²SCAN) used 10 vCPU-minutes.", "Of these, the runs added for the analysis of the Fermi level (methods run: r²SCAN) used 13 vCPU-minutes.", "A calculation may also rest on runs that weren't added for it."]}}